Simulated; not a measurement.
{"step": "SiH3SiH* → SiH3* + SiH*", "face": "C54-TiSi₂(131)", "about": "Part of a network of reactions for the thermal atomic layer deposition of TiSi2 on itself. The slab was cut from the crystal at rev-vdW-DF2's lattice (a = 4.805, b = 8.267, c = 8.541 Å), and is 7.5 Å thick, with its lowest 50% of atoms held and Si and Ti outermost. In rev-vdW-DF2 its surface energy is 10% above that of the lowest face that was tried, (111), at chemical potentials midway between those of the film's equilibria with its two neighbouring solids. In rev-vdW-DF2's tests of this slab with Cl, CO and an adatom, a finer k-mesh than the energies' moved an energy of adsorption by up to 0.01 eV (0.8%), a wider cell (where the site was the same) by 0.008 eV (0.5%), and more held layers by 0.01 eV (0.7%), where the percentages are of those energies' mean size. By rev-vdW-DF2's static energies this ending would take up more Si even at the film's Si-poor limit, so a lone fragment here binds to a face that would probably be partly covered. The film is taken to be this form of the crystal, though it may grow in another, or be amorphous.", "method": "Plane-wave PAW DFT in our DFT code. rev-vdW-DF2 made the structures and vibrations, from starts that learned potentials proposed, and r²SCAN+rVV10, optB88-vdW and RPBE are single points on those structures. optB88-vdW is close kin to rev-vdW-DF2, so their agreement shows little, and RPBE has no dispersion, so it binds large fragments too weakly. A star marks what is adsorbed. Each fragment is alone in its cell on a clean face, where a film that grows is crowded and rough. Energies are electronic, with no zero-point energy unless they say so. The slab is Ti24Si48, with its lowest 36 atoms held, in a cell of 1.11 nm² by 25 Å, with a dipole correction. Its k-mesh is 2×2 shifted for structures and 3×3 shifted for energies, which are extrapolated from a Gaussian smearing of 0.2 eV. Each energy had a search for lower electronic states. rev-vdW-DF2's also tested for a magnet, and the other methods have spin only where it found one. Wavenumbers are with the slab held still, so by the reduced mass the stretch of a bond to one of its atoms is too low, by up to about half where that atom is much the lighter. Reactants and products are each at their lowest found, and apart, from runs that aren't among those timed here. Atoms count as bonded within 1.22 times the sum of their covalent radii plus 0.1 Å, and hollows of different stacking aren't told apart.", "search": "The learned potential PET-MAD began 18 scans and 40 guesses with the bonds half made, and refined the lowest, which it also tried at 24 other places. Another learned potential climbed from 32 copies of the lowest tops. DFT tried 1 of the lowest paths, and a lower one may exist. Moves between sites and conformers are taken to be faster than the step. One calculator jumped between all these structures, which is the likely cause of any warning on its trajectory's energy.", "known_errors": ["Against 15 barriers of small molecules on Ru, Rh, Ir and NiAl, derived from measurements (three are those of functionals that match molecular beams, one of them RPBE), the mean absolute error was 0.41 eV (46% of the mean size) in rev-vdW-DF2, 0.50 (55%) in r²SCAN+rVV10, 0.35 (39%) in optB88-vdW and 0.16 (18%) in RPBE. On average rev-vdW-DF2 put the 7 from the gas 0.56 eV (77%) too low, the 5 splittings on the surface 0.29 eV (31%) too low and the 3 recombinations 0.28 eV (22%) too high. In rev-vdW-DF2, 29 differences between them of over 0.2 eV (0.87 on average) were 58% off, and 86% had the right sign. So rev-vdW-DF2 missed our pass mark (0.2 eV and 25%, with differences under 50% off and 85% right in sign). RPBE met it. Trends between faces are barely tested. No measured case had a halogen, a precursor or a large ligand, or was on Mo or a silicide.", "A random 162 steps were searched again on PET-MAD alone, about three times as hard and from another seed. In rev-vdW-DF2 its top was over 0.1 eV lower (about 14% of a typical barrier) in 24, and that much higher in 11. Only 10 of the lower ones were converged saddles that lead to the products, and those were at most 0.5 eV lower.", "As a test of the program alone, VASP made r²SCAN+rVV10 single points on the same structures for 1099 steps of smaller fragments without spin. Its barriers differed from our DFT code's by a mean 0.004 eV (0.6% of their mean size), and by at most 0.03."], "outcome": "The top is a saddle that was converged on DFT's forces, with a negative curvature along its mode. DFT relaxations from its two sides gave the structures before and after it. Those could stop at 0.05 eV/Å, so either may be a shelf and no true minimum.", "top_above_the_reactants_eV": {"rev-vdW-DF2": 0.08, "r²SCAN+rVV10": 0.09, "optB88-vdW": 0.09, "RPBE": 0.12, "range": "0.04 eV, of values near zero (0.01 eV without RPBE)"}, "reaction_energy_eV": {"rev-vdW-DF2": -0.61, "r²SCAN+rVV10": -0.71, "optB88-vdW": -0.67, "RPBE": -0.66, "range": "0.10 eV, 15% of their mean size (0.10 eV without RPBE)", "signs": "agree"}, "rates": {"about": "By transition-state theory, at kT/h over the highest in free energy of the top and the two sides, with no tunnelling, diffusion or count of equivalent paths. Where two fragments meet, a constant is per site, and is to be multiplied by both coverages. The adsorbate's atoms vibrate harmonically on a rigid slab, with imaginary modes and those under 50 cm⁻¹ raised to that, which understates the entropy of what is loosely bound.", "°C": [200, 300, 400], "forward": {"rev-vdW-DF2_zero_point_change_to_the_top_eV": -0.01, "rev-vdW-DF2_prefactor_over_the_top_at_300_°C_per_s": "4.0e+12", "log10_rate_constant_per_s": {"rev-vdW-DF2": [11.8, 12.0, 12.1], "r²SCAN+rVV10": [11.8, 11.9, 12.0], "optB88-vdW": [11.8, 11.9, 12.1], "RPBE": [11.4, 11.6, 11.8], "range": [0.4, 0.4, 0.3], "range_without_RPBE": [0.0, 0.1, 0.1]}}, "backward": {"rev-vdW-DF2_zero_point_change_to_the_top_eV": 0.0, "rev-vdW-DF2_prefactor_over_the_top_at_300_°C_per_s": "8.2e+12", "log10_rate_constant_per_s": {"rev-vdW-DF2": [5.5, 6.8, 7.7], "r²SCAN+rVV10": [4.4, 5.9, 7.0], "optB88-vdW": [4.9, 6.3, 7.3], "RPBE": [4.6, 6.1, 7.1], "range": [1.1, 0.9, 0.7], "range_without_RPBE": [1.1, 0.9, 0.7]}}}, "in_rev-vdW-DF2": {"apart": {"SiH3SiH*": "Si to 3 Si and 2 Ti; Si to 1 Si and 2 Ti; H to 1 Ti (×2)", "SiH3*": "Si to 3 Si and 2 Ti; H to 1 Ti (×2)", "SiH*": "Si to 3 Si and 2 Ti; H to 1 Ti"}, "along_the_path": {"before": {"eV_against_the_top_on_the_structures_mesh": -0.08, "parting_Si1–Si3_Å": 2.77, "bonded": "Si to 3 Si and 2 Ti; Si to 1 Si and 2 Ti; H to 1 Ti (×2)"}, "top": {"eV_against_the_top_on_the_structures_mesh": 0.0, "parting_Si1–Si3_Å": 3.07, "bonded": "Si to 3 Si and 2 Ti; Si to 1 Si and 2 Ti; H to 1 Ti (×2)"}, "after": {"eV_against_the_top_on_the_structures_mesh": -0.29, "parting_Si1–Si3_Å": 3.9, "bonded": "Si to 3 Si and 2 Ti; Si to 1 Si and 2 Ti; H to 1 Ti (×2)"}}, "at_the_top": {"bonds_to_the_slab_Å": {"Si1–Si(s)": [2.37, 2.43, 2.54], "Si1–Ti(s)": [2.77, 2.85], "Si3–Ti(s)": [2.48, 2.48], "Si3–Si(s)": [2.83], "H4–Ti(s)": [1.91], "H5–Ti(s)": [1.85]}, "own_bonds_Å": {"Si1–H2": 1.5, "Si3–H4": 1.65, "Si3–H5": 1.68, "Si3–H6": 1.5}, "bader_charge_e": -0.81, "bader_charges_e": {"Si1": 0.32, "H2": -0.6, "Si3": 1.29, "H4": -0.62, "H5": -0.57, "H6": -0.63}, "work_function_eV": {"clean": 4.38, "with_it": 4.43}, "d_band_centre_of_the_bonded_atoms_when_clean_eV": 1.04, "largest_move_of_a_slab_atom_Å": 0.23, "wavenumbers_cm-1": "118i 174 198 245 267 304 406 417 438 458 544 681 1174 1229 1366 1402 2064 2133", "structure_Å": "Si1 0.00 0.00 1.10; H2 -0.28 -0.03 2.58; Si3 2.88 -0.94 1.60; H4 3.07 0.69 1.71; H5 3.80 -2.30 1.22; H6 2.86 -1.22 3.07; Si(s) 0.94 -1.17 -0.81; Si(s) -1.90 0.12 -0.58; Si(s) -0.21 2.08 -0.02; Ti(s) 2.37 0.84 -0.06; Ti(s) -1.22 -2.27 -0.10; Ti(s) 3.37 -2.07 -0.56; Si(s) 4.99 -0.17 -0.12"}}, "run_times": ["a search for a fragment's poses with the learned potential PET-MAD (78 atoms): 231 s on 16 vCPUs (Intel Xeon).", "a search for a step's saddles with the learned potential PET-MAD (78 atoms): 485 s on 16 vCPUs (AMD EPYC).", "rev-vdW-DF2 search for a saddle and its ends in our DFT code, with the learned potential PET-MAD choosing the steps (78 atoms): 193 s on 16 vCPUs (AMD EPYC).", "rev-vdW-DF2 relaxation of a slab in our DFT code (72 atoms): 31 s on 16 vCPUs (AMD EPYC).", "rev-vdW-DF2 single point on a slab in our DFT code, with a search for lower electronic states, 3 runs (72 to 78 atoms): 14 to 357 s each on 16 vCPUs (AMD EPYC, Intel Xeon).", "r²SCAN+rVV10 single point on a slab in our DFT code, with a search for lower electronic states, 2 runs (72 to 78 atoms): 104 to 319 s each on 16 vCPUs (AMD EPYC, Intel Xeon).", "optB88-vdW single point on a slab in our DFT code, with a search for lower electronic states, 2 runs (72 to 78 atoms): 26 to 31 s each on 16 vCPUs (AMD EPYC).", "RPBE single point on a slab in our DFT code, with a search for lower electronic states, 2 runs (72 to 78 atoms): 40 to 44 s each on 16 vCPUs (Intel Xeon).", "searches for saddles and their ends with a learned potential, and not DFT (78 atoms): 16 s on one shared H100.", "rev-vdW-DF2 force constants of an adsorbate by finite differences in our DFT code (78 atoms): 787 s on 16 vCPUs (Intel Xeon)."]}